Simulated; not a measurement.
{"formula": "BaPd2PtIn4", "space_group": "R-3m", "property": "relaxed structure and formation energy", "method": {"name": "r²SCAN", "program": "dft", "known_error": "On alloys and other crystals with few anions or none in our tests, it missed measured formation enthalpies by 0.05 eV per atom and volumes by 1.5% on average. Its competing phases and elements may have used any of our builds. Put on one zero, their energies agreed within 0.13 meV per atom in nine of ten, but about one magnetic run in fifty ended in another state."}, "notes": ["A learned potential took the relaxation's first steps, and DFT finished it. No distortion of lower symmetry was looked for, except any that an order of spins or orbitals brings, so the crystal may be unstable against one.", "The values with spin–orbit coupling rest on a further run, with no atom moved. All the others leave it out.", "The hull is built from a list of measured and predicted phases of these elements, in the same method. Most of those were relaxed by a learned potential and then loosely by DFT, which in a few left the potential's cell as it was.", "In our tests the cohesive energies of 22 transition metals missed by 0.4 eV per atom on average, and a compound carries its elements' errors in proportion.", "The states at the Fermi level are averaged over about 0.1 eV.", "A label such as In1 counts that element's sites, in the structure's order.", "The formation energy is relative to bcc Ba, fcc Pd (ferromagnetic in r²SCAN, unlike the real metal; the moments lower that metal by about 10 meV per Pd atom), fcc Pt and tetragonal In.", "Our list of phases has no other structure of this formula, so none was compared."], "structure": {"cell": {"a": 4.579, "c": 31.072}, "sites": [["Ba", "3a", 0, 0, 0], ["Pd", "6c", 0, 0, 0.2283], ["Pt", "3b", 0, 0, 0.5], ["In", "6c", 0, 0, 0.1348], ["In", "6c", 0, 0, 0.4087]], "relaxed_in": "r²SCAN", "before_relaxation": {"source": "a calculated one from the Alexandria database", "space_group": "R-3m", "cell": {"a": 4.622, "c": 31.026}, "sites": [["Ba", "3a", 0, 0, 0], ["Pd", "6c", 0, 0, 0.2297], ["Pt", "3b", 0, 0, 0.5], ["In", "6c", 0, 0, 0.1348], ["In", "6c", 0, 0, 0.4075]]}}, "values": {"formation_energy_eV_per_atom": -0.601, "energy_above_hull_meV_per_atom": 80, "cohesive_energy_eV_per_atom": 3.79, "band_gap_eV": 0.0, "states_at_fermi_level_per_eV_per_atom": 0.35, "unenhanced_sommerfeld_coefficient_mJ_per_K2_per_mol_of_atoms": 0.82, "density_g_per_cm3": 8.87, "volume_Å3_per_atom": 23.51, "magnetic_order": "none", "formation_energy_with_spin_orbit_eV_per_atom": -0.591, "band_gap_with_spin_orbit_eV": 0.0, "states_at_fermi_level_with_spin_orbit_per_eV_per_atom": 0.36, "dimensions_of_bonding": 3, "is_polar": false, "nearest_neighbours_Å": {"Pd–In": 2.8, "Pt–In": 2.82, "Ba–In": 3.53}, "neighbours": {"Ba": "6 In at 3.53 Å [octahedron, angles 81 to 99°]", "Pd": "7 In (6 at 2.80 and 1 at 2.90 Å) and 3 Pt at 3.26 Å", "Pt": "8 In (6 at 2.82 and 2 at 2.84 Å) and 6 Pd at 3.26 Å", "In1": "4 Pd (3 at 2.80 and 1 at 2.90 Å), 3 Pt at 2.82 Å and 6 In (3 at 3.22 and 3 at 3.30 Å)", "In2": "3 Pd at 2.80 Å, 1 Pt at 2.84 Å, 3 In at 3.22 Å and 3 Ba at 3.53 Å"}, "lowest_mixture_of_other_formulas": [{"formula": "Pd2In3", "space_group": "P-3m1", "share_of_atoms": 0.357, "formation_energy_eV_per_atom": -0.556, "structure_is_from": "the Materials Project"}, {"formula": "BaPtIn2", "space_group": "Cmcm", "share_of_atoms": 0.243, "formation_energy_eV_per_atom": -0.779, "structure_is_from": "the Materials Project"}, {"formula": "BaPd3In2", "space_group": "P6mm", "share_of_atoms": 0.214, "formation_energy_eV_per_atom": -0.707, "structure_is_from": "our own calculations"}, {"formula": "Ba4Pt9In13", "space_group": "P-6m2", "share_of_atoms": 0.186, "formation_energy_eV_per_atom": -0.765, "structure_is_by_analogy": true}], "energy_above_that_mixture_meV_per_atom": 80}, "notes_on_the_results": {"notes": ["No lower state came from starting with parallel spins."]}, "run_times": {"relaxation_and_ground_state": ["The learned potential PET-MAD, first guess at the structure, which DFT may not use (8 atoms): 10 s on 4 vCPUs (AMD EPYC).", "r²SCAN single point, 5 runs (8 atoms): from 10 s (242 k-points, light settings) to 39 s (242 k-points, spin-polarised, light settings) on 4 vCPUs, summing to 1.7 min.", "r²SCAN relaxation (8 atoms, 256 k-points, 5 steps): 12 s on 16 vCPUs (Intel Xeon).", "r²SCAN single point with band energies (8 atoms, 338 k-points, bands at 154 k-points): 12 s on 16 vCPUs (Intel Xeon).", "r²SCAN single point with density of states (8 atoms, 100 k-points, 800-point k-mesh for the density of states): 56 s on 4 vCPUs (Intel Xeon).", "r²SCAN+SOC single point with density of states (8 atoms, 100 k-points, 800-point k-mesh for the density of states): 13 s on 16 vCPUs (AMD EPYC).", "Together these used 21 vCPU-minutes."]}}